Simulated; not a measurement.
{"formula": "Ni2Si", "space_group": "Pnma", "property": "a calculation that gave no result", "of": {"calculation": "a search for hops corrected by DFT", "settings": {"ion": "Ni", "by": "interstitial", "directions": 1}}, "method": {"name": "a search for hops corrected by DFT, for the crystal as relaxed in r²SCAN", "program": "UPET 0.3.1, and the DFT code"}, "structure": {"cell": {"a": 4.935, "b": 3.698, "c": 7.006}, "sites": [["Ni", "4c", 0.042, 0.25, 0.2058], ["Ni", "4c", 0.1707, 0.25, 0.56], ["Si", "4c", 0.2102, 0.25, 0.8857]], "relaxed_in": "r²SCAN", "starting_structure": "a measured one from the Crystallography Open Database"}, "ground_state": {"method": "r²SCAN", "program": "dft", "energy_above_hull_meV_per_atom": 0, "magnetic_order": "none"}, "notes_on_the_results": {"notes": ["No barrier is given for interstitial Ni, since one candidate hop's saddle wasn't reached or wasn't sought, and the learned potential's rough energy halfway along it leaves open that this hop gives a lower path. The search ran in the learned potential PET-OMat, in a supercell of 48 atoms that repeats every 8.6 Å, with the crystal's lattice held. The interstitial is neutral, since the crystal is a metal. As the potential relaxes it in this supercell, without DFT, the interstitial is a pair of Ni atoms 2.13 Å apart that share one Ni1 site. Energies are counted from the interstitial's lowest form, and the potential's values, in the same supercell, are in brackets. Those, and the lengths of the hops, come from structures that the potential relaxed and DFT didn't. The hop calculated in r²SCAN is one in which 4 atoms move together, by 2.19, 1.71, 1.15 and 1.00 Å, with its saddle at 0.77 eV (0.82). The potential's own energies, on structures that it relaxed and DFT didn't, give 0.82 eV in this supercell. Taken as they stand, DFT's give a path in the bc plane at 0.77 eV. That figure fails a check, so it may be far off, and doesn't count as a value. Within one search, any second potential only recalculates the energies, with no atom moved, and its figures aren't given here."]}, "run_times": {"this_calculation": ["The learned potential PET-MAD, relaxations and nudged elastic bands for an interstitial's hops (49 atoms, at least 21 paths, minima and saddles relaxed again with 289 atoms): 36 min on 16 vCPUs (AMD EPYC).", "The learned potential PET-OMat, relaxations and nudged elastic bands for an interstitial's hops (49 atoms, at least 5 paths, minima and saddles relaxed again with 289 atoms): 13 min on 16 vCPUs (AMD EPYC).", "The learned potential PET-OMat, finite-difference Hessian to precondition DFT's steps, 2 runs (49 atoms): 45 to 48 s each on 4 vCPUs (AMD EPYC).", "r²SCAN single point, 4 runs (49 atoms, 105 k-points): 95 s to 5.9 min each on 16 vCPUs, summing to 14 min.", "Together these used 17 vCPU-hours."]}}